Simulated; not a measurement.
{"formula": "Ag3AsS3", "space_group": "R3c", "property": "electric field gradients and quadrupole couplings", "method": {"name": "r²SCAN", "program": "dft", "known_error": "In our tests on 74 crystals, 83 quadrupole couplings of various elements lay typically 10% from the measured ones, and within 25% four times in five, though small ones can be far off."}, "notes": ["The gradients are for atoms at rest. Vzz is the tensor's principal value of largest size. A coupling is the size of eQVzz/h, for the isotope's tabulated quadrupole moment Q (Stone, IAEA, INDC(NDS)-0833, 2021).", "The remaining notes are on the crystal's structure and ground state.", "r²SCAN puts Cu's and Ag's filled d levels too high, so such a compound's gap is typically 0.6 to 1.1 eV too narrow, and can close."], "caution": "The crystal's structure or ground state is in some doubt; see the notes after the results.", "structure": {"cell": {"a": 10.733, "c": 9.138}, "sites": [["Ag", "18b", -0.0374, 0.3757, 0], ["As", "6a", 0, 0, 0.3829], ["S", "18b", 0.1159, 0.2155, 0.5026]], "relaxed_in": "r²SCAN", "starting_structure": "a calculated one from the Materials Project"}, "values": {"sites": {"Ag": {"Vzz_1e21_V_per_m2": -15.3, "asymmetry": 0.66}, "As": {"Vzz_1e21_V_per_m2": -17.1, "asymmetry": 0.0, "Vzz_axis": "along c", "isotope": "75As", "quadrupole_coupling_size_MHz": 128, "highest_NQR_line_MHz": 64.2}, "S": {"Vzz_1e21_V_per_m2": 12.7, "asymmetry": 0.04, "isotope": "33S", "quadrupole_coupling_size_MHz": 21.3, "highest_NQR_line_MHz": 10.7}}}, "ground_state": {"method": "r²SCAN", "program": "dft", "energy_above_hull_meV_per_atom": 0, "magnetic_order": "none"}, "notes_on_the_results": {"notes": ["By Löwdin's projections, As's p orbital along the axis of Vzz holds 1.14 electrons, and the two across it 0.83 each on average. These counts move charge from anions to cations, so they compare only between sites with like neighbours, and to about 0.03 electron. In our tests such counts followed large changes of a gradient, but not always those of about 10%.", "The remaining notes are on the crystal's structure and ground state.", "The crystal's relaxation moved far from the starting structure."]}, "run_times": {"this_property": ["r²SCAN single point with electric field gradients (14 atoms, 144 k-points): 21 s on 4 vCPUs (AMD EPYC).", "r²SCAN single point (14 atoms, 144 k-points): 25 s on 4 vCPUs (AMD EPYC).", "Together these used 3.1 vCPU-minutes."]}}